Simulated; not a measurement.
{"formula": "GdFe3(BO3)4", "space_group": "R32", "property": "the elastic constants, and the bulk, shear and Young's moduli", "method": {"name": "small strains, starting from the crystal as relaxed in revPBE+D3", "program": "our DFT code", "run_in": "revPBE+D3", "as_run": ["Our DFT code strained the relaxed crystal, in revPBE+D3."], "by_quantity": ["bulk modulus: revPBE+D3, Hill's mean"], "in_general": "The cell is strained slightly along each independent direction, its atoms are relaxed, and the elastic constants are read from the stresses, in the ground state's own method and magnetic order. The moduli are Hill's means for a dense polycrystal at 0 K. They say how a perfect crystal gives at first, and nothing of when it yields or breaks. Our DFT code, VASP or ABINIT gives the forces and stresses, and our own scripts fit the constants to them. Outside our DFT code they also relax the atoms, and they correct VASP's stress for its cutoff."}, "notes": ["Our DFT code strained the relaxed crystal, in revPBE+D3."], "caution": "Some of these results are doubtful; see the notes after them.", "structure": {"cell": {"a": 9.634, "c": 7.621}, "sites": [["Gd", "3a", 0, 0, 0], ["Fe", "9d", 0.5478, 0, 0], ["B", "3b", 0, 0, 0.5], ["B", "9e", 0.4494, 0, 0.5], ["O", "9e", 0.5928, 0, 0.5], ["O", "9e", 0.8562, 0, 0.5], ["O", "18f", 0.0234, 0.2107, 0.1823]], "relaxed_in": "revPBE+D3", "starting_structure": "a measured one from the Crystallography Open Database"}, "values": {"bulk_modulus_in_GPa": 155, "shear_modulus_in_GPa": 48, "Young's_modulus_in_GPa": 131}, "notes_on_the_results": {"notes": ["Elastic constants in GPa (atoms relaxed under strains of about 1%, x along a and y in the plane of a and b): C₁₁ = 286, C₁₂ = 165, C₁₃ = 93.5, C₃₃ = 186, C₄₄ = 39.0, C₁₄ = 21.8.", "A polycrystal, by Hill's mean: bulk modulus 155 GPa, shear modulus 48.2 GPa, Young's modulus 131 GPa, Poisson's ratio 0.36."], "on_the_method": {"caveats": ["D3's coefficients change steeply with this crystal's size, which may have given it a false cell, energy, modulus or magnetic order."]}}, "run_times": {"this_calculation": ["Our DFT code, revPBE+D3 relaxation in a fixed cell for the elastic constants, 5 runs (40 atoms, 50 k-points, spin-polarised): from 26 s (4 steps) to 93 s (5 steps) on 16 vCPUs (AMD EPYC), summing to 6.2 min."]}}